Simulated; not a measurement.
{"formula": "C14H16N2O6Zn", "space_group": "P-1", "property": "spin–orbit splittings at the band edges", "method": {"name": "r²SCAN with spin–orbit coupling", "program": "dft", "known_error": "In our tests on 11 semiconductors with no atom heavier than tellurium, r²SCAN's split-off energies were typically 5% under the measured ones (in Carrier and Wei, arXiv:cond-mat/0403409), while its gaps are usually too narrow, and its spin splittings have had only one test against measurement (Sakano et al., arXiv:1205.3005)."}, "notes": ["The bands, and so the gap, were made self-consistent with spin–orbit coupling, with no atom moved.", "The crystal has an inversion, which with time reversal keeps every level twofold, so no band's spins are split.", "Coordinates of k are in the reciprocal axes of the conventional cell.", "The remaining notes are on the crystal's structure and ground state.", "In a crystal of molecules, the gap in r²SCAN+rVV10 was typically 35 to 45% narrower than by G₀W₀ in our tests."], "values": {"r²SCAN_gap_without_the_coupling_eV": 3.02, "r²SCAN_gap_with_the_coupling_eV": 3.02, "valence_top_at": "zone-boundary point k = (0.5, 0, 0)", "conduction_bottom_at": "zone-boundary point k = (0.5, −0.5, 0)", "valence_spin_splitting_meV": 0, "valence_spin_splitting_coefficient_α_eV_Å": 0, "conduction_spin_splitting_meV": 0, "conduction_spin_splitting_coefficient_α_eV_Å": 0}, "structure": {"cell": {"a": 5.032, "b": 6.417, "c": 12.581, "alpha": 107.16, "beta": 93.74, "gamma": 110.59}, "sites": [["N", "2i", 0.0734, 0.9623, 0.8345], ["H", "2i", 0.0167, 0.7572, 0.3416], ["H", "2i", 0.2199, 0.9901, 0.5421], ["H", "2i", 0.2014, 0.488, 0.548], ["H", "2i", 0.2526, 0.713, 0.8115], ["H", "2i", 0.3731, 0.4426, 0.1018], ["H", "2i", 0.4448, 0.6956, 0.9736], ["H", "2i", 0.5065, 0.2695, 0.4593], ["H", "2i", 0.5135, 0.624, 0.655], ["Zn", "1a", 0, 0, 0], ["C", "2i", -0.0045, 0.1056, 0.7925], ["C", "2i", 0.046, 0.1208, 0.6874], ["C", "2i", 0.1588, 0.7567, 0.1368], ["C", "2i", 0.1738, 0.9795, 0.624], ["C", "2i", 0.1918, 0.8238, 0.7729], ["C", "2i", 0.2444, 0.8231, 0.6653], ["C", "2i", 0.3714, 0.6588, 0.5991], ["O", "2i", 0.1841, 0.777, 0.0401], ["O", "2i", 0.2552, 0.6398, 0.1794], ["O", "2i", 0.3985, 0.2916, 0.0698]], "relaxed_in": "r²SCAN+rVV10", "starting_structure": "a measured one from the Crystallography Open Database"}, "ground_state": {"method": "r²SCAN+rVV10", "program": "dft", "energy_above_hull_meV_per_atom": 138, "magnetic_order": "none"}, "notes_on_the_results": {"notes": ["Without the coupling, neither edge is a threefold level that lies clear of the other bands, so no split-off energy is given."]}, "run_times": {"this_property": ["r²SCAN single point, 2 runs (39 atoms): 4 s (30 k-points) and 15 s (140 k-points) on 16 vCPUs (AMD EPYC).", "r²SCAN single point with band energies, 2 runs (39 atoms, 30 k-points): 4 s (bands at 29 k-points) and 14 s (bands at 108 k-points) on 16 vCPUs (AMD EPYC).", "r²SCAN+SOC single point with band energies (39 atoms, 30 k-points, with a search for the band edges over many further k-points): 18 s on 16 vCPUs (AMD EPYC).", "Together these used 15 vCPU-minutes."]}}